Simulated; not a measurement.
{"material": "amorphous C₅₆Si₄₄ at 2.352 g/cm³", "nominal_atomic_percent": {"C": 56.0, "Si": 44.0}, "how_its_cells_were_made": "Learned potentials (NEPs) cooled 6 melts of about 100 atoms (starting temperature 3400 to 3600 K) at 7.6 to 130 K/ps, at the stated density. Of several coolings of each, the amorphous one of lowest energy was annealed by the learned potential PET-MAD. The amorphous ones were 6 from the NEP fitted to PBEsol. VASP, in r²SCAN+rVV10 without spin, then relaxed each glass's atoms at 0 K. Springs hindered gas molecules from forming while it was hot. The density is an input. So fast a quench leaves far more dangling bonds than a real film has, and the composition may really crystallise or unmix.", "cell": "Number 4 of 6. One cell's values scatter about the glass's.", "atoms_in_the_cell": {"C": 56, "Si": 44}, "structure": {"method": "A learned potential's quench, last relaxed in r²SCAN+rVV10 by our DFT code.", "cubic_cell_side_angstrom": 11.045, "positions_angstrom": {"C": [[4.92, 1.85, 4.34], [7.27, 9.35, 0.2], [2.72, 3.47, 6.15], [8.82, 8.75, 7.22], [2.85, 8.12, 5.85], [5.97, 8.55, 8.3], [10.03, 1.5, 1.63], [1.59, 9.63, 2.93], [2.76, 8.84, 7.08], [6.62, 10.04, 3.17], [4.16, 10.07, 5.15], [7.9, 2.85, 5.31], [5.41, 4.82, 5.07], [2.67, 8.12, 8.27], [2.48, 6.65, 5.75], [6.66, 7.73, 5.31], [8.11, 6.67, 9.54], [9.21, 4.42, 0.4], [8.53, 3.66, 8.31], [6.97, 6.57, 2.9], [1.75, 2.07, 3.28], [4.59, 9.72, 10.44], [3.94, 0.73, 8.03], [5.14, 0.87, 1.24], [7.0, 0.35, 9.07], [4.11, 3.66, 1.59], [9.71, 7.43, 3.41], [11.0, 6.7, 2.84], [3.33, 3.68, 9.41], [9.75, 0.93, 7.13], [0.03, 3.4, 6.25], [5.65, 2.73, 7.36], [2.92, 5.02, 3.26], [10.52, 5.88, 8.66], [4.61, 1.4, 0.09], [9.98, 3.81, 3.18], [0.92, 3.98, 0.88], [9.31, 10.99, 4.68], [10.59, 0.76, 4.39], [1.3, 3.55, 6.27], [4.24, 5.12, 2.23], [4.7, 8.29, 2.11], [9.15, 0.41, 1.67], [8.41, 5.8, 6.18], [4.69, 6.71, 10.18], [6.83, 3.61, 2.49], [6.71, 10.98, 6.19], [9.52, 8.69, 2.86], [8.21, 0.78, 9.62], [3.55, 8.87, 4.83], [0.79, 5.53, 8.7], [6.26, 3.84, 10.39], [6.95, 6.34, 1.35], [1.96, 0.64, 5.68], [5.82, 5.49, 7.91], [10.98, 2.57, 9.66]], "Si": [[5.92, 0.9, 7.62], [4.13, 0.25, 9.8], [8.26, 1.05, 5.77], [6.97, 9.0, 6.72], [10.86, 2.18, 3.21], [6.63, 3.86, 8.58], [8.3, 3.4, 3.56], [6.11, 8.19, 3.51], [10.46, 2.86, 0.33], [6.27, 6.85, 9.03], [5.86, 5.08, 3.27], [0.25, 8.57, 2.46], [3.07, 8.45, 3.09], [1.31, 0.16, 3.86], [8.22, 6.8, 4.51], [7.31, 4.43, 0.76], [0.19, 1.39, 6.03], [2.25, 6.36, 7.75], [5.93, 3.06, 5.53], [2.3, 3.52, 2.15], [4.08, 5.4, 8.86], [6.31, 9.74, 9.66], [3.19, 10.65, 6.66], [1.82, 6.5, 3.72], [9.11, 7.03, 7.8], [8.97, 4.03, 6.51], [9.51, 10.18, 6.51], [1.26, 3.91, 9.86], [10.54, 4.95, 1.77], [8.37, 10.86, 0.13], [5.6, 11.0, 4.55], [2.93, 2.02, 4.77], [3.78, 2.7, 7.81], [9.15, 5.0, 9.63], [4.91, 6.65, 1.06], [5.29, 2.38, 2.47], [3.49, 5.03, 5.13], [4.13, 8.32, 9.36], [6.41, 5.96, 6.19], [4.58, 3.26, 10.84], [9.48, 1.99, 8.74], [5.58, 9.93, 1.39], [7.74, 7.53, 0.13], [8.53, 10.28, 3.13]]}}, "density": {"method": "It's an input.", "g_per_cm3": 2.35}, "pressure": {"method": "The static pressure at that density, in r²SCAN+rVV10 by our DFT code.", "known_error": "It was within 1.5 GPa of VASP's in 19 films. It depends on the quench, and isn't a prediction of a deposited film's stress.", "caution": "Some of these results are doubtful; see the notes after them.", "gpa": -10.9, "notes_on_the_results": {"caution": ["At this density the quenched network is strongly stretched, so the values below aren't those of a film that is free of stress."]}}, "thermal_conductivity": {"method": "Calculated by the harmonic theory of Allen and Feldman, in r²SCAN+rVV10 without spin, by our plane-wave PAW DFT code. That relaxed the cell's atoms again at its volume, to 0.003 eV/Å, and found its force constants by perturbation theory, at 500 eV and the k-point (¼, ¼, ¼). They were interpolated to 4×4×4 wavevectors. The long-ranged forces of the Born charges are left out in this cell, where the filled and empty levels at that k-point, which may be a defect's, lie within 0.5 eV, and the levels there are smeared by 0.05 eV. A mode's diffusivity sums its couplings to the others by the heat flux, and we gave that sum's delta function a Gaussian's standard deviation of 1.7 meV, which is four spacings of the lower half of the modes. The modes have Bose–Einstein statistics, and the structure is frozen at every temperature. Anharmonicity, the long free paths of sound waves, any electrons' heat and a film's interfaces are left out.", "known_error": "It failed its check, and can read far too low. For 17 films of silicon nitride, silicon and carbon at room temperature, it gave a median 0.7 of the measured value, and 0.4 to 1.0 for eight in ten. It told them apart no better than one constant does. Hydrogenated silicon came out at a third of the measured value, and a bulk diamond-like carbon at under a tenth. Three carbon films read 0.8 to 1.5 at room temperature, and 0.4 to 0.9 at 100 K.", "cautions": ["Some of these results are doubtful; see the notes after them."], "at_300_k_w_per_m_k": 1.08, "along_x_y_and_z_at_300_k_w_per_m_k": [0.886, 1.25, 1.1], "by_temperature_w_per_m_k": {"100 K": 0.452, "150 K": 0.703, "200 K": 0.879, "250 K": 0.998, "300 K": 1.08, "400 K": 1.18, "500 K": 1.23, "600 K": 1.26}, "notes_on_the_results": {"cautions": ["In this cell, halving or doubling the Gaussian changes the value at 300 K by 10%.", "In this cell, halving or doubling the Gaussian changes the value at 100 K by 22%."]}}, "notes_on_the_results": {"remarks": ["The cells that count have small voids, as 3% of their volume lies over 2.5 Å from any atom."]}, "run_times": ["r²SCAN+rVV10 relaxation, perturbation theory and Allen–Feldman sums in our DFT code (100 atoms): 459 s on 16 vCPUs (AMD EPYC)."]}